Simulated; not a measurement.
{"formula": "C14H12BF2NO2", "space_group": "Cc", "property": "refractive index and optical absorption", "method": {"name": "r²SCAN+rVV10 by independent particles, moved to HSE06's gap, without excitons, local fields, phonons or spin–orbit coupling", "program": "dft", "known_error": "In our tests on three crystals of molecules or rare-gas atoms the refractive index was 6 to 9% too high, partly because their relaxed cells are denser than the measured ones."}, "notes": ["Local fields, which are strong in a molecule or a molecular ion, would lower the index most along its bonds, and can halve the birefringence, though they hardly changed a carbonate's.", "The onsets rest on HSE06's gap, which is too narrow in such crystals, and leave out excitons, which lower a real edge and so take back much of that error, or reverse it. In our two tests, that gap lay 0.3 and 0.4 eV above the measured edge of absorption.", "Coordinates of k are in the reciprocal axes of the conventional cell.", "The remaining notes are on the crystal's structure and ground state.", "In a crystal of molecules, the gap in r²SCAN+rVV10 was typically 35 to 45% narrower than by G₀W₀ in our tests."], "values": {"refractive_index_at_long_wavelengths": 1.83, "electronic_permittivity": 3.42, "refractive_index_at_589_nm": 1.97, "refractive_index_at_589_nm_by_polarisation": {"at 58° from c": 1.57, "along b": 1.83, "at 22° from a": 2.5}, "birefringence_at_long_wavelengths": 0.637, "birefringence_at_589_nm": 0.928, "abbe_number": 5.2, "onset_of_direct_absorption_at_1_per_μm_eV": 2.94, "onset_above_band_gap_eV": 0.01, "onset_of_direct_absorption_at_10_per_μm_eV": 2.99, "direct_absorption_at_589_nm_per_μm": 0, "efficiency_of_an_ideal_solar_cell_0.5_μm_thick_by_direct_absorption_percent": 3.9}, "structure": {"cell": {"a": 18.853, "b": 6.193, "c": 12.678, "beta": 125.51}, "sites": [["C", "4a", 0, 0.033, 0], ["C", "4a", 0.0369, 0.1873, 0.3783], ["C", "4a", 0.0472, -0.0061, 0.4453], ["C", "4a", 0.0799, 0.2123, 0.3192], ["C", "4a", 0.1027, 0.169, 0.955], ["C", "4a", 0.135, 0.0501, 0.3313], ["C", "4a", 0.1471, 0.1403, 0.8997], ["C", "4a", 0.225, 0.3273, 0.6991], ["C", "4a", 0.318, 0.3691, 0.5908], ["C", "4a", 0.3154, 0.4663, 0.1639], ["C", "4a", 0.3583, 0.271, 0.1817], ["C", "4a", 0.3637, 0.401, 0.5371], ["C", "4a", 0.4038, 0.2403, 0.1287], ["C", "4a", 0.4075, 0.4055, 0.0568], ["H", "4a", -0.0001, 0.1895, 0.0385], ["H", "4a", 0.0712, 0.3606, 0.2676], ["H", "4a", 0.1101, 0.3158, 1.0071], ["H", "4a", 0.1705, 0.0736, 0.2887], ["H", "4a", 0.1776, 0.298, 0.5956], ["H", "4a", 0.1917, 0.2633, 0.9106], ["H", "4a", 0.1906, 0.355, 0.7429], ["H", "4a", 0.2689, 0.1894, 0.7444], ["H", "4a", 0.2846, 0.2173, 0.5743], ["H", "4a", 0.356, 0.1458, 0.2392], ["H", "4a", 0.3636, 0.2756, 0.4775], ["H", "4a", 0.4381, 0.0898, 0.1457], ["B", "4a", 0.4659, 0.1413, 0.9651], ["O", "4a", 0.2726, 0.4793, 0.22], ["O", "4a", 0.4859, 0.1557, 0.8707], ["N", "4a", 0.457, 0.3739, 0.0062], ["F", "4a", 0.0335, 0.4648, 0.5773], ["F", "4a", 0.3888, 0.0284, 0.9114]], "relaxed_in": "r²SCAN+rVV10", "starting_structure": "a measured one from the Crystallography Open Database"}, "ground_state": {"method": "r²SCAN+rVV10", "program": "dft", "energy_above_hull_meV_per_atom": 203, "magnetic_order": "none"}, "notes_on_the_results": {"notes": ["Every transition is moved up by 0.69 eV, which makes the least direct gap 2.94 eV, as in HSE06. That is also its band gap, to within 0.02 eV.", "The transition across r²SCAN+rVV10's least direct gap, at the zone-boundary point k = (0.5, 0.5, 0), is weak: its Kane energy 2|p|²/m is 0.25 eV, as a mean over polarisations. The first transition at that point whose mean Kane energy is 1 eV or more lies 2.72 eV higher. But absorption is strong just above that gap, so the transition across the least direct gap doesn't describe the edge.", "The polarisations' onsets lie close together: their spread, from where one reaches 1 per μm to where all do, is 0.05 eV.", "Up to 10 eV, the mean ε₂, smoothed by 0.1 eV, has 7 peaks, of which the lowest in energy and the most prominent are 8.3 at 3.1 eV, 1.1 at 3.7 eV, 2.5 at 4.7 eV and 3.1 at 6.6 eV.", "The mean indices, the absorption, its onsets and the efficiency are from n and k averaged over the three principal polarisations, whose permittivities are the eigenvalues of the complex tensor. The electronic permittivity is the mean of those eigenvalues in the static limit, and so needn't be the mean index squared.", "Sunlight (AM1.5G) offers 2.3 mA/cm² above the band gap of 2.93 eV, of which a film 500 nm thick on a mirror, with no reflection at its front, absorbs 1.6. With only the radiative loss of a perfect absorber with that gap, a film's efficiency would be 3.9%.", "At photon energies where a polarisation has a negative ε₁ and an ε₂ under 0.05, it reflects light and hardly absorbs it, so its k counts as zero in the absorption, the onsets and the efficiency. That holds for a uniform film, and for these smeared lines, which have no far tails. Lines with tails could absorb much of that light, and so could a film of very fine grains, unless all three ε₁ are negative. Counting that k would raise the efficiency from 3.9 to 5.2%.", "The remaining notes are on the crystal's structure and ground state.", "Its volume ends 7% smaller than in the measured structure from which it began. The calculation leaves out thermal and zero-point expansion."]}, "run_times": {"this_property": ["HSE06 single point with band energies (64 atoms, 24 k-points, bands at 4 k-points): 46 s on 32 vCPUs (AMD EPYC).", "r²SCAN+rVV10 single point with independent-particle optics (64 atoms, 36 k-points, 252 bands, k·p interpolation between the k-points): 52 s on 16 vCPUs (AMD EPYC).", "r²SCAN+rVV10 single point with independent-particle optics (64 atoms, 36 k-points, 1 k-point for the optics, 82 empty bands): 49 s on 16 vCPUs (AMD EPYC).", "Together these used 51 vCPU-minutes."]}}